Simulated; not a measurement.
{"formula": "Co2Ni3Pd", "space_group": "R-3m", "property": "electric field gradients and quadrupole couplings", "method": {"name": "r²SCAN", "program": "our DFT code", "known_error": "In our tests on 74 crystals, none a known magnet or with a U, 83 quadrupole couplings lay typically 10% from the measured ones, but small ones can be far off, and in four salts with nearly degenerate d orbitals Fe's Mössbauer splittings were mostly 1.6 to 3 times too large."}, "notes": ["The gradients are for atoms at rest. Vzz is the tensor's principal value of largest size. A coupling is the size of eQVzz/h, for the isotope's tabulated quadrupole moment Q (Stone, IAEA, INDC(NDS)-0833, 2021). A site's number counts its element's sites in the structure's order.", "The gradient at Pd is what is left of large parts that cancel. In our repeats of gradients over 0.3 × 10²¹ V/m² that passed our other checks, our DFT code's and VASP's sizes differed by over a quarter at 3 of 36 sites of Pd and 12 of 55 of Pt.", "The gradient at Ni is less sure than the known error says. In our repeats of gradients over 0.3 × 10²¹ V/m² that passed our other checks, our DFT code's and VASP's sizes differed by over a quarter at 17 of 48 sites of Ni and 12 of 44 of Ir, against 4% of all others.", "The gradients are those of the magnetic state, whose order, uneven filling of the orbitals or slight distortion can give a site a gradient or an asymmetry that the structure's symmetry forbids. Where it makes a site's atoms differ, the largest is given. An NQR line leaves out the hyperfine field of that order, which would split it.", "The remaining notes are on the crystal's structure and ground state.", "r²SCAN puts the magnetic metals Cr, Fe and Co too low in energy beside many of their compounds, so one that has been made can seem unstable, most of all where that element is among its competing phases.", "r²SCAN can give a metal moments that are too large, or that the real one lacks, and can choose the wrong order."], "caution": "Some of these results are doubtful; see the notes after them.", "structure": {"cell": {"a": 5.038, "c": 18.751}, "sites": [["Co", "3a", 0, 0, 0], ["Co", "9e", 0.5, 0, 0], ["Ni", "18h", 0.1642, 0.8358, 0.5591], ["Pd", "6c", 0, 0, 0.2199]], "relaxed_in": "r²SCAN", "starting_structure": "a calculated one from the Alexandria database"}, "values": {"sites": {"Co1": {"Vzz_1e21_V_per_m2": 3.31, "asymmetry": 0.0, "Vzz_axis": "along c", "isotope": "59Co", "quadrupole_coupling_size_MHz": 33.6, "highest_NQR_line_MHz": 7.21}, "Co2": {"Vzz_1e21_V_per_m2": 2.29, "asymmetry": 0.74, "Vzz_axis": "at 33° to its shortest bond (to Ni)", "isotope": "59Co", "quadrupole_coupling_size_MHz": 23.3, "highest_NQR_line_MHz": 4.7}, "Ni": {"Vzz_1e21_V_per_m2": -0.78, "asymmetry": 0.99, "isotope": "61Ni", "quadrupole_coupling_size_MHz": 3.07, "highest_NQR_line_MHz": 1.77}, "Pd": {"Vzz_1e21_V_per_m2": -0.15, "asymmetry": 0.0, "isotope": "105Pd", "quadrupole_coupling_size_MHz": 2.43, "highest_NQR_line_MHz": 0.73}}}, "ground_state": {"method": "r²SCAN", "program": "our DFT code", "energy_above_hull_meV_per_atom": 63, "magnetic_order": "ferromagnetic"}, "notes_on_the_results": {"notes": ["By Löwdin's projections, Co1's d orbitals hold 7.71 electrons, and dxy + dx²−y² − (dxz + dyz)/2 − dz² is +0.12, with z along the axis of Vzz; Co2's d orbitals hold 7.70 electrons, and dxy + dx²−y² − (dxz + dyz)/2 − dz² is +0.11, with z along the axis of Vzz. These counts move charge from anions to cations, so they compare only between sites with like neighbours, and to about 0.03 electron. A positive imbalance makes Vzz more positive, but uneven p orbitals, which aren't counted, often outweigh it.", "At Ni and Pd, a coarser mesh of k-points may change the gradient by up to a quarter, or by 0.04 × 10²¹ V/m² where it is small.", "Where the asymmetry is near 1, Vzz's sign and axis say little."]}, "run_times": {"this_property": ["Our DFT code, r²SCAN single point with electric field gradients, 2 runs (12 atoms, spin-polarised): 49 s (1,600 k-points) and 54 s (700 k-points) on 16 vCPUs.", "Our DFT code, r²SCAN single point (12 atoms, 800 k-points, spin-polarised): 67 s on 16 vCPUs (Intel Xeon).", "Together these used 45 vCPU-minutes."]}}